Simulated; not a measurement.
{"formula": "CdS", "space_group": "R3m", "property": "Seebeck coefficient against doping and temperature", "of": {"carriers": "electrons"}, "method": {"name": "Boltzmann equation at a constant relaxation time, on r²SCAN's bands with spin–orbit coupling and without rVV10", "program": "The DFT code and BoltzTraP2 26.3.1", "known_error": "In our only tests with gaps over 1 eV in r²SCAN, on three oxides and TiCoSb, whose gaps reach 2.2 eV, it fell short of all 14 measured coefficients, typically by a third. Our checks add no k-points between the lines that a note describes, so a value can occasionally be off by several times what they show, above all where many bands cross near an edge, as in a supercell."}, "notes": ["Each mass is that of one parabolic band with as many electrons and the same conductivity or Seebeck coefficient.", "The values without an axis are for grains of all orientations side by side.", "While one sign of carrier conducts, the coefficient depends on how the relaxation time changes with energy, and not on its length. The second set of values has scattering in proportion to the density of states, which in doped crystals missed measurements by more, nearly always falling short, and sometimes had the wrong sign.", "The highest power factor is sought among the dopings of 10¹⁷ to 10²¹ per cm³ that give the coefficient the carriers' own sign, and leave the Fermi level within 0.5 eV of the gap.", "Doping only moves the Fermi level in the static crystal's bands, which is crude at 10²¹ per cm³. Phonon drag and polarons are left out, and whether the crystal can be so doped or so heated isn't calculated.", "The remaining notes are on the crystal's structure and ground state.", "The gap in r²SCAN+rVV10 is typically 20 to 30% too narrow, by our tests."], "caution": "Some of these results are doubtful; see the notes after them.", "structure": {"cell": {"a": 4.141, "c": 30.343}, "sites": [["Cd", "3a", 0, 0, 0], ["Cd", "3a", 0, 0, 0.2221], ["Cd", "3a", 0, 0, 0.4444], ["S", "3a", 0, 0, 0.0836], ["S", "3a", 0, 0, 0.3057], ["S", "3a", 0, 0, 0.528]], "relaxed_in": "r²SCAN+rVV10", "starting_structure": "a calculated one from the Alexandria database"}, "values": {"net_doping_per_cm3": [1e+18, 1e+19, 1e+20, 1e+21], "seebeck_coefficient_microvolt_per_K": {"300 K": [-262, -100, -27, null], "600 K": [-353, -170, -54, null], "900 K": [-409, -220, -79, null]}, "seebeck_coefficient_with_scattering_by_density_of_states_microvolt_per_K": {"300 K": [-215, -64, -9, null], "600 K": [-299, -121, -20, null], "900 K": [-351, -163, -33, null]}, "seebeck_coefficient_by_axis_microvolt_per_K": {"a": {"300 K": [-262, -100, -27, null], "600 K": [-353, -170, -54, null], "900 K": [-409, -220, -79, null]}, "c": {"300 K": [-262, -100, -27, null], "600 K": [-353, -170, -54, null], "900 K": [-410, -220, -79, null]}}, "conductivity_over_relaxation_time_1e18_per_ohm_m_s": {"300 K": [0.16, 1.6, 12, null], "600 K": [0.15, 1.5, 11, null], "900 K": [0.14, 1.4, 11, null]}, "conductivity_over_relaxation_time_by_axis_1e18_per_ohm_m_s": {"a": {"300 K": [0.16, 1.5, 11, null], "600 K": [0.15, 1.4, 11, null], "900 K": [0.14, 1.4, 11, null]}, "c": {"300 K": [0.17, 1.6, 12, null], "600 K": [0.16, 1.5, 12, null], "900 K": [0.15, 1.4, 12, null]}}, "undoped_seebeck_coefficient_microvolt_per_K": {"900 K": -655}, "undoped_seebeck_coefficient_with_scattering_by_density_of_states_microvolt_per_K": {"900 K": -890}, "undoped_seebeck_coefficient_by_axis_microvolt_per_K": {"a": {"900 K": -642}, "c": {"900 K": -679}}, "undoped_conductivity_over_relaxation_time_1e18_per_ohm_m_s": {"900 K": 0.00029}, "undoped_conductivity_over_relaxation_time_by_axis_1e18_per_ohm_m_s": {"a": {"900 K": 0.00028}, "c": {"900 K": 0.00029}}, "undoped_carriers_of_each_sign_per_cm3": {"900 K": 1700000000000000.0}, "fermi_level_above_the_conduction_band_bottom_eV": {"300 K": [-0.01, 0.09, 0.39, null], "600 K": [-0.08, 0.07, 0.39, null], "900 K": [-0.17, 0.03, 0.37, null]}, "conductivity_mass_in_electron_masses": {"300 K": [0.17, 0.18, 0.24, null], "600 K": [0.18, 0.19, 0.25, null], "900 K": [0.2, 0.2, 0.25, null]}, "seebeck_mass_in_electron_masses": {"300 K": [0.16, 0.17, 0.19, null], "600 K": [0.17, 0.17, 0.19, null], "900 K": [0.17, 0.18, 0.2, null]}, "highest_power_factor_over_relaxation_time_1e10_W_per_m_K2_s": {"300 K": 1.6, "600 K": 4.4, "900 K": 7.9}, "doping_at_that_power_factor_per_cm3": {"300 K": 6e+18, "600 K": 2e+19, "900 K": 3e+19}, "seebeck_coefficient_at_that_power_factor_microvolt_per_K": {"300 K": -131, "600 K": -134, "900 K": -134}, "gap_of_these_bands_eV": 1.62}, "ground_state": {"method": "r²SCAN+rVV10", "program": "dft", "energy_above_hull_meV_per_atom": 0, "magnetic_order": "none"}, "notes_on_the_results": {"notes": ["The bands have a gap of 1.62 eV, against a gap of 1.63 eV without spin–orbit coupling.", "Within 0.3 eV of their bottom, the conduction bands have minima at Γ (one valley).", "The sums count the calculated bands' states within 1.2 eV of the band edges, with BoltzTraP2's limit on the Fermi function's argument (fd._FD_XMAX) set to 60. For the second set, our script finds the mean squared velocity at each energy in bins of 0.005 meV, on up to eight randomly shifted k-meshes.", "BoltzTraP2 interpolated the bands from 422 k-points that symmetry leaves distinct, and misses further points near the edges by about 1 meV. The crystal's lattice planes lie up to 10.1 Å apart, so each k-point near a band edge was put on a line of 16 across the zone, at right angles to those planes. As a check, the sums were repeated with lines of half as many, and with a Fourier series that is smoother from one line to the next, each time with other random shifts. That changes the given tables of Seebeck coefficients and conductivities by 2% or less, with a coefficient's size taken as at least 86 μV/K and at most 500.", "The undoped values hang on the gap, and the coefficient above all on the assumption that electrons and holes have the same relaxation time. At 900 K they hold only for a perfect crystal, since a real one's defects can outnumber so few carriers. At 300 and 600 K so few carriers cross the gap that they aren't given.", "A null Seebeck coefficient at one doping is where the Fermi level would lie over 0.5 eV beyond the gap, which wasn't calculated."]}, "run_times": {"this_property": ["r²SCAN single point, 2 runs (6 atoms): 6 s (100 k-points) and 11 s (338 k-points) on 4 vCPUs (AMD EPYC).", "r²SCAN single point with band energies, 2 runs (6 atoms, 100 k-points): 7 s (bands at 3 k-points) and 9 s (bands at 59 k-points) on 4 vCPUs (AMD EPYC).", "r²SCAN+SOC single point with band energies, 2 runs (6 atoms, 100 k-points): 9 s (bands at 42 k-points) and 10 s (bands at 52 k-points) on 16 vCPUs.", "r²SCAN+SOC single point with band energies (6 atoms, 100 k-points, bands at 12 k-points): 15 s on 4 vCPUs (AMD EPYC).", "r²SCAN+SOC single point with band energies, 2 runs (6 atoms, 100 k-points, bands at 171 k-points): 2.8 to 2.9 min each on 4 vCPUs (Intel Xeon).", "BoltzTraP2, band interpolation and Boltzmann transport, 3 runs (6 atoms, 16 bands): from 21 s to 25 s (both of those: 422 irreducible k-points) on 4 vCPUs (AMD EPYC), summing to 67 s.", "BoltzTraP2, band interpolation and search for valleys (6 atoms, 16 bands, 86 irreducible k-points): 5 s on 4 vCPUs (AMD EPYC).", "Together these used 36 vCPU-minutes."]}}